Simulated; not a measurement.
{"formula": "Rb3In2Sb3", "space_group": "Cmcm", "property": "relaxed structure and formation energy", "method": {"name": "r²SCAN+rVV10", "program": "dft", "known_error": "On compounds with a large volume per atom in our tests, it missed measured formation enthalpies by 0.06 eV per atom and volumes by 1.7% on average. Its competing phases and elements may have used any of our builds. Put on one zero, their energies agreed within 0.13 meV per atom in nine of ten, but about one magnetic run in fifty ended in another state."}, "notes": ["A learned potential took the relaxation's first steps, and DFT finished it. No distortion of lower symmetry was looked for, except any that an order of spins or orbitals brings, so the crystal may be unstable against one.", "The values with spin–orbit coupling rest on a further run, with no atom moved. All the others leave it out.", "The hull is built from a list of measured and predicted phases of these elements, in the same method. Most of those were relaxed by a learned potential and then loosely by DFT, which in a few left the potential's cell as it was.", "A label such as Rb1 counts that element's sites, in the structure's order.", "The formation energy is relative to bcc Rb, fcc In and rhombohedral Sb.", "Our list of phases has no other structure of this formula, so none was compared."], "caution": "Some of these results are doubtful; see the notes after them.", "structure": {"cell": {"a": 4.801, "b": 14.681, "c": 16.613}, "sites": [["Rb", "4c", 0, 0.1466, 0.25], ["Rb", "8f", 0, 0.4418, 0.1094], ["In", "8f", 0, 0.2572, 0.595], ["Sb", "4c", 0, 0.837, 0.25], ["Sb", "8f", 0, 0.1385, 0.0462]], "relaxed_in": "r²SCAN+rVV10", "before_relaxation": {"source": "a calculated one from the Alexandria database", "space_group": "Cmcm", "cell": {"a": 4.868, "b": 15.273, "c": 16.818}, "sites": [["Rb", "4c", 0, 0.1543, 0.25], ["Rb", "8f", 0, 0.4398, 0.1111], ["In", "8f", 0, 0.2581, 0.5935], ["Sb", "4c", 0, 0.8342, 0.25], ["Sb", "8f", 0, 0.1389, 0.0459]]}}, "values": {"formation_energy_eV_per_atom": -0.5, "energy_above_hull_meV_per_atom": 23, "cohesive_energy_eV_per_atom": 2.52, "band_gap_eV": 0.23, "gap_is_direct": true, "least_direct_gap_eV": 0.23, "density_g_per_cm3": 4.83, "volume_Å3_per_atom": 36.6, "magnetic_order": "none", "formation_energy_with_spin_orbit_eV_per_atom": -0.504, "band_gap_with_spin_orbit_eV": 0.17, "least_direct_gap_with_spin_orbit_eV": 0.17, "dimensions_of_bonding": 3, "is_polar": false, "nearest_neighbours_Å": {"In–Sb": 2.92, "Rb–Sb": 3.39}, "neighbours": {"Rb1": "4 Sb (2 at 3.39 and 2 at 3.68 Å), 4 In at 3.79 Å and 4 Rb at 4.50 Å", "Rb2": "6 Sb (2 at 3.69, 2 at 3.72 and 2 at 3.90 Å), 2 In at 3.79 Å and 3 Rb (1 at 4.02 and 2 at 4.50 Å) [2 more In at 4.34 to 4.43 Å]", "In": "4 Sb (2 at 2.92 and 2 at 2.96 Å) and 4 Rb at 3.79 Å", "Sb1": "2 In at 2.92 Å (124° apart) and 6 Rb (2 at 3.68 and 4 at 3.69 Å)", "Sb2": "3 In (1 at 2.92 and 2 at 2.96 Å) and 5 Rb (1 at 3.39, 2 at 3.72 and 2 at 3.90 Å) [1 more Rb at 4.57 Å]"}, "shortest_distances_of_other_pairs_Å": {"In–In": 3.97}, "lowest_mixture_of_other_formulas": [{"formula": "RbInSb", "space_group": "C2/m", "share_of_atoms": 0.75, "formation_energy_eV_per_atom": -0.509, "structure_is_from": "OQMD"}, {"formula": "RbSb", "space_group": "P2_1/c", "share_of_atoms": 0.25, "formation_energy_eV_per_atom": -0.569, "structure_is_from": "the Materials Project"}], "energy_above_that_mixture_meV_per_atom": 23}, "notes_on_the_results": {"notes": ["With a gap as narrow as this crystal's, r²SCAN+rVV10 can put the wrong valley lowest, as it does in Ge.", "The relaxed crystal is itself among the listed phases, one from Alexandria.", "No moments survive from a start with parallel spins.", "The band gap is direct, at Γ.", "Spin–orbit coupling changes the gap by at most a third, and on average narrows the direct gaps by under a third of the least one, so the bands are taken not to be inverted by it.", "In r²SCAN+rVV10, a gap as narrow as this crystal's is often half the real one, or less."]}, "run_times": {"relaxation_and_ground_state": ["The learned potential PET-MAD, first guess at the structure, which DFT may not use (16 atoms): 14 s on 4 vCPUs (AMD EPYC).", "r²SCAN+rVV10 single point, 4 runs (16 atoms, 24 k-points): from 16 s (spin-polarised) to 32 s on 4 vCPUs, summing to 85 s.", "r²SCAN+rVV10 relaxation (16 atoms, 40 k-points, 7 steps): 46 s on 4 vCPUs (Intel Xeon 6975P-C).", "r²SCAN+rVV10 relaxation (16 atoms, 80 k-points, 2 steps): 3 s on one H100 GPU.", "r²SCAN+rVV10 single point with band energies (16 atoms, 48 k-points, bands at 50 k-points): 3 s on one H100 GPU.", "r²SCAN+rVV10 single point with band energies, 3 runs (16 atoms, 48 k-points): from 15 s (bands at 5 k-points) to 27 s (bands at 17 k-points) on 4 vCPUs, summing to 62 s.", "r²SCAN+rVV10+SOC single point with band energies (16 atoms, 24 k-points, bands at 9 k-points): 3.9 min on 4 vCPUs (AMD EPYC 7R43).", "r²SCAN+rVV10+SOC single point with band energies (16 atoms, 24 k-points, with a search for the band edges over many further k-points): 4 s on one H100 GPU.", "Together these used 29 vCPU-minutes and 10 s of an H100."]}}